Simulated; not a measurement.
{"material": "amorphous SiO₂/largely crystalline HfO₂ with an oxide layer of 75% Ba and 25% Sr", "family": "dipole layers between amorphous silica and largely crystalline hafnia", "design": {"dopant": "Sr", "codopant": "Ba", "share": 75}, "added_cations_1e14_per_cm2": {"Ba": 5.44, "Sr": 1.81}, "method": "Learned potentials made this structure. NEP89 quenched the two films, and PET-MAD relaxed them, and then, with every mass set to 25 u, melted the middle of the stack at 5000 K, held it at 3200 K for 4.5 ps, cooled it to 1400 K in 9 ps and then to 100 K, and relaxed it. r²SCAN at 500 eV (PAW, Γ point, dipole correction) then relaxed it for up to 12 steps, towards 0.12 eV/Å. Atoms tagged 0 stayed where the potentials put them, and those tagged 2 moved as one body. The undoped stacks' and crystalline oxides' values were calculated beforehand in the DFT code, with the same PAW files. A threshold shift is the vacuum step of a blank, which is the same stack with a layer of HfO₂, less this stack's.", "check_against_measurements": "This method missed its check: for six elements, differences between mean shifts were 0.32 V off, where 0.25 was allowed and predicting no change gives 0.44. That supports a large change's direction, and not its size. The other quantities are unchecked. No measured shift was compared for Ba. Measured with Sr alone, in other stacks: the most negative of five caps of unknown dose (Kirsch et al., Applied Physics Letters, 2008), whose shifts were 0.25 to 0.6 V in size (Sivasubramani et al., VLSI Symposium 2007).", "limits": "There is no silicon channel, gate metal or fixed charge, and the layer was put at the interface by hand. The potentials have no explicit long-range electrostatics. PET-MAD's energies favour large dipoles more than r²SCAN's do, so it probably exaggerates differences between layers. The slab's free faces can set its gap. The melt's height is fixed by an assumed volume for each oxide, which the added thickness mostly repeats.", "note": "This is one small glass. Its step scatters from glass to glass by 0.6 to 1.2 V, depending on the layer, so only the mean of many is a prediction. A state's shares are as the DFT code divides it among the atoms, and another division would give other shares.", "zero_of_the_shifts": "The blank only adds HfO₂ to HfO₂, which should shift nothing, yet its vacuum step lies 0.26 ± 0.05 V from that of the stack with no layer, for an unknown cause. So the zero of these shifts is unsure by about that much, and those from the blank were mostly more negative than the measured ones.", "threshold_shift_of_all_cells_V": {"mean": -1.369, "standard_error": 0.078, "cells": 128, "mean_from_the_stack_with_no_layer": -1.104}, "r2SCAN": {"vacuum_step_hafnia_less_silica_eV": 0.964, "slab_gap_eV": 2.443, "highest_filled_state_shares": {"O": 0.93, "Si": 0.0, "Hf": 0.05, "Sr": 0.0, "Ba": 0.02}, "lowest_empty_state_shares": {"O": 0.61, "Si": 0.33, "Hf": 0.0, "Sr": 0.02, "Ba": 0.03}, "threshold_shift_V": -2.315, "largest_force_left_eV_per_angstrom": 0.071, "dopants": {"Ba": {"effective_coordination_number": 4.27, "oxygen_bond_angstrom": 2.599, "share_of_its_oxygens_on_Si": 0.42, "share_of_its_oxygens_on_Hf": 0.63}, "Sr": {"effective_coordination_number": 5.08, "oxygen_bond_angstrom": 2.465, "share_of_its_oxygens_on_Si": 0.55, "share_of_its_oxygens_on_Hf": 0.45}}, "Si_O_Si_bridges": 44, "oxygens_on_one_Si": 8, "O_O_bonds": 0}, "structure_from_the_learned_potentials": {"cell_angstrom": [10.5, 10.5, 29.0], "elements": "O O O O Si O O Si O Si O Si O O O O O Si Si O O Si Si Si O Si O O O Si O O O Si Si O O O Si O Si O O Si O Si O O Si O O O O O Si O O O O O O Si O Si Si O O O Si O O Si O O Hf O O O O O Hf O Hf Hf O O O Hf Hf O Hf Hf O O Hf Hf O O O O O O O O O Hf O O Hf Hf O O O O O O O Hf O O O Hf Hf Hf O Hf Hf O O O Hf O O O Hf O O O Hf O Hf O Hf O O O O Sr Ba Ba Ba O O Ba O Ba Ba Sr O O", "tags": "1110101011001110101010100111111101010000011100000000000110011100111100011122121222121121222221111111221212212122121121211121112222122112211121221111111111111111", "positions_angstrom": [[0.737, 4.352, 10.232], [7.639, 7.275, 9.837], [9.778, 2.694, 11.698], [5.884, 2.443, 5.278], [0.678, 2.87, 10.884], [0.564, 1.267, 5.193], [7.089, 2.306, 11.662], [8.22, 1.629, 8.078], [9.143, 5.915, 8.686], [4.27, 5.751, 11.264], [4.979, 0.571, 7.044], [3.121, 4.092, 7.461], [6.183, 10.374, 12.256], [0.389, 8.924, 9.697], [2.631, 5.98, 11.192], [8.508, 2.124, 5.039], [8.712, 9.32, 11.249], [9.2, 8.319, 5.656], [1.449, 8.145, 8.773], [8.0, 7.351, 5.05], [5.755, 0.841, 9.723], [5.835, 0.018, 8.297], [8.82, 6.043, 10.249], [1.862, 1.843, 8.556], [3.276, 1.653, 5.41], [4.383, 7.799, 8.835], [8.48, 2.233, 9.535], [3.059, 4.911, 8.858], [9.631, 8.776, 15.229], [1.876, 5.443, 9.854], [8.22, 4.652, 10.869], [1.166, 6.592, 9.048], [7.012, 6.582, 7.327], [8.409, 7.741, 15.168], [3.934, 6.487, 5.948], [2.979, 8.512, 9.305], [9.583, 1.3, 7.275], [5.411, 6.386, 5.254], [4.66, 1.943, 6.228], [0.157, 7.94, 5.006], [6.974, 6.236, 5.725], [0.557, 9.046, 12.359], [3.19, 2.042, 9.516], [8.338, 3.02, 10.925], [1.915, 0.639, 7.464], [9.534, 1.0, 5.672], [1.792, 3.168, 7.593], [2.84, 7.321, 5.089], [8.152, 7.243, 8.287], [7.395, 0.229, 7.89], [2.162, 9.77, 5.203], [4.149, 7.168, 7.39], [7.429, 4.682, 5.407], [3.195, 5.057, 6.173], [1.643, 8.293, 5.586], [4.474, 1.705, 11.78], [4.832, 6.788, 10.041], [9.048, 9.944, 5.405], [7.467, 2.858, 7.32], [9.814, 6.886, 11.199], [4.358, 4.124, 10.954], [5.954, 1.126, 11.338], [4.41, 3.12, 7.317], [1.981, 0.748, 5.819], [3.544, 2.729, 10.967], [0.692, 1.773, 9.676], [5.508, 8.972, 8.675], [2.068, 2.735, 11.743], [7.337, 3.072, 5.712], [9.196, 7.953, 7.259], [1.437, 8.235, 7.183], [10.117, 8.574, 11.156], [4.466, 0.847, 19.536], [9.294, 8.648, 18.279], [2.204, 0.582, 23.566], [0.452, 6.98, 23.99], [7.669, 0.707, 19.355], [2.208, 9.829, 21.981], [0.481, 0.254, 19.125], [5.705, 9.836, 21.978], [9.204, 0.583, 23.564], [5.705, 7.309, 22.179], [9.358, 9.952, 19.838], [5.704, 0.586, 23.562], [8.806, 6.017, 18.627], [2.431, 4.01, 17.801], [5.704, 2.059, 22.172], [7.16, 2.665, 18.034], [7.456, 8.423, 22.462], [7.455, 4.54, 23.935], [5.704, 5.835, 23.567], [0.456, 3.168, 22.464], [3.956, 4.54, 23.938], [0.39, 3.193, 20.39], [7.485, 7.638, 18.472], [3.947, 2.112, 17.683], [5.936, 1.38, 17.169], [0.644, 5.57, 19.729], [8.694, 6.126, 14.998], [2.357, 1.958, 19.1], [0.455, 4.538, 23.935], [9.205, 7.304, 22.169], [0.192, 8.432, 20.413], [7.458, 6.983, 23.989], [7.517, 8.635, 20.318], [7.456, 3.172, 22.461], [2.205, 7.301, 22.176], [2.114, 8.199, 18.469], [3.954, 8.421, 22.466], [9.384, 4.434, 19.849], [7.455, 9.79, 23.937], [0.453, 9.788, 23.932], [7.371, 3.693, 20.09], [2.205, 2.051, 22.174], [4.036, 8.841, 20.23], [3.618, 5.772, 19.63], [3.953, 6.981, 23.994], [5.404, 4.727, 19.91], [9.206, 2.054, 22.174], [3.45, 9.222, 14.224], [3.997, 3.391, 20.454], [2.198, 4.052, 19.74], [3.954, 3.172, 22.463], [4.075, 7.434, 18.582], [4.046, 7.034, 16.645], [2.551, 10.391, 19.385], [2.204, 5.832, 23.567], [5.704, 4.587, 21.98], [3.954, 1.731, 23.99], [3.956, 9.79, 23.939], [9.361, 4.88, 16.495], [7.454, 1.733, 23.987], [9.202, 9.832, 21.979], [3.023, 0.072, 17.461], [5.898, 10.123, 19.857], [9.206, 4.581, 21.978], [0.455, 1.73, 23.993], [0.008, 3.617, 15.637], [0.342, 7.241, 18.71], [5.761, 8.88, 18.276], [9.204, 5.834, 23.561], [9.281, 3.304, 18.175], [0.456, 8.418, 22.461], [2.207, 4.58, 21.982], [7.386, 7.677, 16.483], [3.368, 2.448, 15.884], [5.386, 3.625, 18.238], [6.588, 8.087, 11.876], [5.332, 9.734, 15.711], [8.954, 10.475, 13.418], [2.286, 4.679, 15.49], [5.011, 6.17, 12.583], [5.992, 6.367, 18.912], [1.731, 8.608, 15.813], [0.384, 6.272, 16.886], [5.897, 5.654, 15.373], [2.969, 9.741, 12.087], [0.7, 1.98, 17.364], [7.363, 8.284, 14.04], [7.478, 3.961, 16.516]]}, "structure_after_r2SCAN": {"cell_angstrom": [10.5, 10.5, 29.0], "elements": "O O O O Si O O Si O Si O Si O O O O O Si Si O O Si Si Si O Si O O O Si O O O Si Si O O O Si O Si O O Si O Si O O Si O O O O O Si O O O O O O Si O Si Si O O O Si O O Si O O Hf O O O O O Hf O Hf Hf O O O Hf Hf O Hf Hf O O Hf Hf O O O O O O O O O Hf O O Hf Hf O O O O O O O Hf O O O Hf Hf Hf O Hf Hf O O O Hf O O O Hf O O O Hf O Hf O Hf O O O O Sr Ba Ba Ba O O Ba O Ba Ba Sr O O", "tags": "1110101011001110101010100111111101010000011100000000000110011100111100011122121222121121222221111111221212212122121121211121112222122112211121221111111111111111", "positions_angstrom": [[0.736, 4.352, 10.212], [7.631, 7.28, 9.83], [9.772, 2.704, 11.682], [5.884, 2.443, 5.278], [0.671, 2.871, 10.872], [0.564, 1.267, 5.193], [7.064, 2.334, 11.624], [8.22, 1.629, 8.078], [9.145, 5.926, 8.686], [4.265, 5.751, 11.255], [4.979, 0.571, 7.044], [3.121, 4.092, 7.461], [6.185, 10.377, 12.227], [0.367, 8.939, 9.67], [2.627, 5.982, 11.18], [8.508, 2.124, 5.039], [8.68, 9.344, 11.214], [9.2, 8.319, 5.656], [1.444, 8.156, 8.781], [8.0, 7.351, 5.05], [5.746, 0.863, 9.7], [5.835, 0.018, 8.297], [8.826, 6.066, 10.255], [1.862, 1.843, 8.556], [3.276, 1.653, 5.41], [4.374, 7.807, 8.837], [8.483, 2.248, 9.522], [3.053, 4.919, 8.843], [9.602, 8.816, 15.288], [1.873, 5.449, 9.847], [8.232, 4.668, 10.863], [1.167, 6.602, 9.044], [7.012, 6.582, 7.327], [8.375, 7.776, 15.238], [3.934, 6.487, 5.948], [2.975, 8.531, 9.297], [9.583, 1.3, 7.275], [5.411, 6.386, 5.254], [4.66, 1.943, 6.228], [0.157, 7.94, 5.006], [6.974, 6.236, 5.725], [0.53, 9.116, 12.336], [3.192, 2.04, 9.502], [8.334, 3.033, 10.918], [1.915, 0.639, 7.464], [9.534, 1.0, 5.672], [1.792, 3.168, 7.593], [2.84, 7.321, 5.089], [8.152, 7.243, 8.287], [7.395, 0.229, 7.89], [2.162, 9.77, 5.203], [4.149, 7.168, 7.39], [7.429, 4.682, 5.407], [3.195, 5.057, 6.173], [1.643, 8.293, 5.586], [4.471, 1.706, 11.769], [4.82, 6.776, 10.013], [9.048, 9.944, 5.405], [7.467, 2.858, 7.32], [9.812, 6.923, 11.194], [4.34, 4.122, 10.936], [5.949, 1.131, 11.322], [4.41, 3.12, 7.317], [1.981, 0.748, 5.819], [3.538, 2.723, 10.959], [0.684, 1.773, 9.661], [5.503, 8.974, 8.654], [2.062, 2.725, 11.724], [7.337, 3.072, 5.712], [9.196, 7.953, 7.259], [1.437, 8.235, 7.183], [10.094, 8.625, 11.146], [4.467, 0.854, 19.527], [9.268, 8.666, 18.337], [2.184, 0.597, 23.633], [0.432, 6.995, 24.057], [7.639, 0.71, 19.421], [2.188, 9.844, 22.049], [0.457, 0.252, 19.169], [5.685, 9.851, 22.045], [9.183, 0.598, 23.631], [5.684, 7.324, 22.246], [9.34, 9.964, 19.908], [5.684, 0.601, 23.629], [8.791, 6.037, 18.68], [2.509, 4.016, 17.895], [5.684, 2.074, 22.239], [7.153, 2.666, 18.095], [7.435, 8.438, 22.529], [7.435, 4.555, 24.002], [5.684, 5.85, 23.634], [0.436, 3.183, 22.531], [3.936, 4.554, 24.006], [0.37, 3.208, 20.451], [7.462, 7.66, 18.536], [3.926, 2.165, 17.745], [5.946, 1.41, 17.185], [0.632, 5.575, 19.77], [8.648, 6.162, 15.1], [2.334, 1.958, 19.162], [0.434, 4.553, 24.002], [9.185, 7.319, 22.236], [0.163, 8.442, 20.473], [7.437, 6.998, 24.056], [7.498, 8.639, 20.373], [7.435, 3.187, 22.528], [2.184, 7.316, 22.243], [2.091, 8.207, 18.545], [3.933, 8.436, 22.533], [9.372, 4.445, 19.922], [7.435, 9.805, 24.004], [0.433, 9.803, 24.0], [7.357, 3.703, 20.144], [2.184, 2.066, 22.241], [4.011, 8.867, 20.291], [3.62, 5.789, 19.734], [3.932, 6.996, 24.061], [5.402, 4.728, 19.976], [9.186, 2.069, 22.241], [3.45, 9.154, 14.254], [3.998, 3.392, 20.504], [2.19, 4.062, 19.833], [3.934, 3.187, 22.531], [4.056, 7.438, 18.684], [3.992, 7.064, 16.739], [2.535, 10.397, 19.426], [2.184, 5.847, 23.634], [5.684, 4.602, 22.047], [3.934, 1.746, 24.057], [3.936, 9.804, 24.006], [9.366, 4.898, 16.585], [7.433, 1.748, 24.054], [9.182, 9.847, 22.046], [2.995, 0.073, 17.496], [5.871, 10.133, 19.944], [9.185, 4.596, 22.045], [0.434, 1.744, 24.06], [0.023, 3.665, 15.704], [0.311, 7.26, 18.79], [5.735, 8.881, 18.36], [9.184, 5.849, 23.628], [9.286, 3.34, 18.229], [0.435, 8.432, 22.528], [2.187, 4.595, 22.05], [7.331, 7.765, 16.529], [3.349, 2.457, 15.932], [5.393, 3.646, 18.278], [6.584, 8.072, 11.935], [5.284, 9.727, 15.865], [8.89, 10.457, 13.477], [2.295, 4.743, 15.608], [5.012, 6.178, 12.561], [5.98, 6.348, 18.916], [1.705, 8.623, 15.919], [0.382, 6.308, 16.94], [5.882, 5.631, 15.615], [2.976, 9.755, 12.188], [0.689, 1.994, 17.445], [7.384, 8.33, 14.062], [7.496, 3.944, 16.552]]}, "run_times": ["melt and quench of 2 cells with the learned potential PET-MAD, 64 runs (160 atoms): 3,698 to 8,943 s each on 4 vCPUs (AMD EPYC, Intel Xeon).", "r²SCAN relaxation, 128 runs (160 atoms): 133 to 767 s each on 16 vCPUs (AMD EPYC, Intel Xeon).", "HSE06 single point, 4 runs (160 atoms): 456 to 1,087 s each on 16 vCPUs (AMD EPYC, Intel Xeon)."]}